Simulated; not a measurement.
{"fragment": "SiH2Cl", "formula": "SiH2Cl", "covered_by": "Nb*, 26 in the cell, or 16.9 a nm²", "face": "NbSi₂(10-12)", "about": "Part of a network of reactions for the thermal atomic layer deposition of NbSi2 on itself. The slab was cut from the crystal at rev-vdW-DF2's lattice (a = 4.810, c = 6.607 Å), and is 7.6 Å thick, with its lowest 52% of atoms held and Si outermost. In rev-vdW-DF2 it had the lowest surface energy, by only 1 to 3%, of 24 endings of 6 low-index faces that aren't polar, each in its smallest cell, at chemical potentials midway between those of the film's equilibria with its two neighbouring solids. In rev-vdW-DF2's tests of this slab with Cl, CO and an adatom, a finer k-mesh than the energies' moved an energy of adsorption by up to 0.006 eV (0.5%), a wider cell (where the site was the same) by 0.01 eV (1.0%), and more held layers by 0.03 eV (2.5%), where the percentages are of those energies' mean size.", "method": "Plane-wave PAW DFT in our DFT code. rev-vdW-DF2 made the structures and vibrations, from starts that learned potentials proposed, and r²SCAN+rVV10, optB88-vdW and RPBE are single points on those structures. optB88-vdW is close kin to rev-vdW-DF2, so their agreement shows little. RPBE has no dispersion, so it binds large fragments too weakly, to the slab and to each other. A star marks what is adsorbed. Energies are electronic, with no zero-point energy unless they say so. PET-MAD ran with D3 dispersion. The slab is Nb27Si60, with its lowest 45 atoms held, in a cell of 1.53 nm² by 27.5 Å, with a dipole correction. Its k-mesh is 2×2 shifted for structures and 3×3 shifted for energies, which are extrapolated from a Gaussian smearing of 0.2 eV. Each energy had a search for lower electronic states. rev-vdW-DF2's also tested for a magnet, and the other methods have spin only where it found one. In a bond or a structure the slab's atoms are marked (s) and the layer's (l), and z is from the slab's highest atom under the layer alone. Atoms count as bonded within 1.22 times the sum of their covalent radii plus 0.1 Å, and hollows of different stacking aren't told apart. Wavenumbers are with the slab held still, so by the reduced mass the stretch of a bond to one of its atoms is too low, by up to about half where that atom is much the lighter. The layer is held still too, so the stretch of a heavy atom's bond to one of its light atoms can be several times too low. The layer serves as the surface. Its atoms stay near their places in the lowest arrangement found in which all touch the slab, and none of the slab's moves by over about 1.8 Å. Each energy is taken against that layer alone. Whatever the equation names is added to the whole layer. Whether such a layer would form, or last at a process's temperature, isn't tested here.", "the_layer_alone_in_rev-vdW-DF2": {"copies_by_their_bonds": {"Nb to 1 Si": 9, "Nb to 1 Nb and 2 Si": 4, "Nb to 2 Nb and 5 Si": 3, "Nb to 1 Nb and 3 Si": 3, "Nb to 3 Nb and 4 Si": 3, "Nb to 2 Nb and 3 Si": 2, "Nb to 1 Nb and 1 Si": 1, "Nb to 2 Nb and 4 Si": 1}, "contacts_of_bonding_length_between_copies": {"Nb–Nb": 82}, "it_rebuilds_the_face": "It moves atoms of the slab by up to about 1.8 Å."}, "known_errors": ["Against 9 binding energies of H, O and small molecules on Ru, Rh and Ir, derived from measurements, the mean absolute error was 0.33 eV (29% of the mean size) in rev-vdW-DF2, 0.49 (43%) in r²SCAN+rVV10, 0.33 (29%) in optB88-vdW and 0.29 (25%) in RPBE. In rev-vdW-DF2, all of them were too strong. RPBE's error is mostly that of NH₃ and two alkanes, which it binds too weakly or not at all. In rev-vdW-DF2, 7 differences between them of over 0.2 eV (0.61 on average) were 25% off, and 100% had the right sign. So rev-vdW-DF2 missed our pass mark (0.2 eV and 25%, with differences under 50% off and 85% right in sign). Trends between faces are barely tested. No measured case had a halogen, a precursor or a large ligand, or was on Mo or a compound.", "That check is of clean faces. Among spectators only two values were checked, water's binding among O on Ru and CO's barrier to burning among O on Rh (with 0.44 of a layer, against the measured 0.5), and the mean absolute error was 0.18 eV (20% of the mean size) in rev-vdW-DF2, 0.33 (37%) in r²SCAN+rVV10, 0.18 (21%) in optB88-vdW and 0.27 (30%) in RPBE. These are too few for a pass.", "A lower arrangement may exist. A fragment that is no step's reactant has seldom had such a start.", "Of 161 random states and tops on covered faces, a search twice as long from another seed found one lower by over 0.1 eV for 29 (18%), by 1.12 eV at most, and only a higher one for 25. It found one for 1 of the 2 that had none.", "In 14 random cases with no spin in the narrower cells, VASP's r²SCAN+rVV10 gave the saddles' heights over their two ends within 0.008 eV of this program's on average (1.0% of their mean size), and 0.04 eV at worst."], "search": "The learned potential PET-MAD relaxed 40 starts, and then 16 changes to the lowest. Another learned potential relaxed the lowest again, with more starts. DFT relaxed 5 of the proposed structures.", "reaction": "SiH4(g) + HCl(g) → SiH2Cl* + 1.5 H2(g)", "its_energy_eV": {"covered": {"rev-vdW-DF2": -2.96, "r²SCAN+rVV10": -3.19, "optB88-vdW": -2.98, "RPBE": -2.32, "range": "0.87 eV, 30% of their mean size (0.23 eV without RPBE)", "signs": "agree"}, "clean": {"rev-vdW-DF2": -1.79, "r²SCAN+rVV10": -1.85, "optB88-vdW": -1.6, "RPBE": -1.02}}, "rise_from_the_clean_face_eV": {"rev-vdW-DF2": -1.17, "r²SCAN+rVV10": -1.34, "optB88-vdW": -1.38, "RPBE": -1.3, "range": "0.21 eV, 16% of their mean size (0.21 eV without RPBE)", "signs": "agree"}, "in_rev-vdW-DF2": {"bonded": "Si to 3 Nb; H to 1 Nb; Cl to 1 Nb", "bonded_on_the_clean_face": "Si to 2 Nb and 2 Si; H to 1 Nb (×2)", "bonds_to_the_slab_Å": {"Si1–Nb(l)": [2.55, 2.81, 3.07], "H2–Nb(l)": [2.08], "Cl4–Nb(l)": [2.52]}, "own_bonds_Å": {"Si1–H2": 1.61, "Si1–H3": 1.5, "Si1–Cl4": 2.32}, "bader_charge_e": -0.8, "bader_charges_e": {"Si1": 1.18, "H2": -0.65, "H3": -0.63, "Cl4": -0.7}, "work_function_eV": {"the_layer_alone": 4.15, "with_it": 4.39}, "wavenumbers_cm-1": "56 85 156 175 257 290 425 591 699 1111 1546 2098", "structure_Å": "Si1 0.00 0.00 4.10; H2 -1.55 -0.42 4.00; H3 0.13 -0.06 5.60; Cl4 -0.25 2.31 4.10; Nb(l) -1.41 -1.74 2.39; Nb(l) 1.40 1.98 2.22; Nb(l) 1.25 -0.74 2.01"}, "doubts": ["Some of these results are doubtful; see the notes after them."], "notes_on_the_results": {"doubts": ["SiH2Cl* moves distant atoms of the slab or the layer by up to 1.25 Å, so its energy may include a change of the face itself.", "In rev-vdW-DF2 2 of 5 starts of SiH2Cl* didn't stay as they were. The lowest of those became SiH* + Cl* + H*, 2.45 eV below the given state, which may be short-lived.", "The layer itself may not last. In rev-vdW-DF2 a structure of it in which one of the slab's atoms left its site lay 1.15 eV lower, and was set aside."]}, "run_times": ["a search for a fragment's layers with the learned potential PET-MAD (117 atoms): 2,998 s on 16 vCPUs (AMD EPYC).", "anneals by molecular dynamics, and relaxations with a learned potential, and not DFT (113 atoms): 100 s on one shared H100.", "relaxations with a learned potential, and not DFT, 2 runs (113 to 117 atoms): 2 to 12 s each on one shared H100.", "rev-vdW-DF2 relaxation of a slab in our DFT code, 10 runs (113 to 117 atoms): 115 to 739 s each on 16 vCPUs (AMD EPYC, Intel Xeon).", "rev-vdW-DF2 single point on a slab in our DFT code, with a search for lower electronic states, 7 runs (113 to 117 atoms): 30 to 1,297 s each on 16 vCPUs (AMD EPYC, Intel Xeon).", "a search for a fragment's poses with the learned potential PET-MAD (117 atoms): 563 s on 16 vCPUs (Intel Xeon).", "r²SCAN+rVV10 single point on a slab in our DFT code, with a search for lower electronic states, 3 runs (113 to 117 atoms): 232 to 737 s each on 16 vCPUs (AMD EPYC, Intel Xeon).", "optB88-vdW single point on a slab in our DFT code, with a search for lower electronic states, 3 runs (113 to 117 atoms): 182 to 230 s each on 16 vCPUs (Intel Xeon).", "RPBE single point on a slab in our DFT code, with a search for lower electronic states, 3 runs (113 to 117 atoms): 62 to 169 s each on 16 vCPUs (AMD EPYC, Intel Xeon).", "rev-vdW-DF2 force constants of an adsorbate by finite differences in our DFT code (117 atoms): 554 s on 16 vCPUs (AMD EPYC)."]}